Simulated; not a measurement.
{"series": "A molecule breaks one of a surface atom's bonds (the etchant: HCl; the proton's relay: none; the atom's end groups: H; the atom's bonds to the solid: 3; the kind of bond: an end group's)", "what_changes": "the surface and its site", "about": "These values are gathered from the members' own records, and the series may have further members that aren't given here. A pair of members is compared in the methods that have both. The methods disagree on it if two put it in opposite orders, each by more than any stated margin, and it's otherwise too close to tell if one is within that margin. Signs are counted likewise. A percentage is null where the mean size is within the margin. Agreement between methods doesn't show that they're right.", "quantities": [{"quantity": "the barrier from the lowest earlier minimum on the surface to the saddle, in eV", "methods_and_checks": ["Plane-wave PAW DFT on slabs in the DFT code, with no zero-point terms. A learned potential proposed the structures, r²SCAN+rVV10 converged them, and any other method is a single point on those. Where 17 saddles from the same search were set against experiments, mostly for small molecules on silicon and metals, r²SCAN+rVV10's energy from the gas was off by 0.38 eV on average (70% of their mean size), and too low in 16. Against seven measured activation energies of eliminations from silanes, halodisilanes and germanes in the gas, r²SCAN+rVV10 with zero-point terms was off by 0.18 eV on average (8%), and missed our mark on the changes between like reactions (0.28 eV off, or about 100% of their mean size). On those molecules ωB97M-V (7%) and CCSD(T) (5%) met our marks. The highest step of one atom's removal didn't predict the measured activation energies of eight whole etches of Si and SiO₂, and missed our mark. Three of those, all by halogens or their atoms, had a stage for which no path to a stable product was found, and the other five were off by 0.8 eV on average (about 80%). RPBE has no dispersion term, so can put a state that dispersion binds, as it does a large adsorbed molecule, far too high. The methods' agreement is therefore also counted without it. A value “on a cluster” is a hybrid's on the slab, corrected to the named method on a cluster that is cut from it, and so isn't independent of that hybrid's."], "members": [{"member": "Si(100)-(2×1), with one H on each dimer atom; site 1; (*Si)₂(*SiH)SiH; bond to H", "note": "Its own record lists a doubt.", "r²SCAN+rVV10": 1.22, "CCSD(T) on a cluster": 1.48, "HSE06-D3(BJ)": 1.27, "rev-vdW-DF2": 1.16, "RPBE": 1.41, "ωB97M-V": 1.37}, {"member": "Si(111), with one H on each top Si atom; site 1; (*Si)₃SiH; bond to H", "r²SCAN+rVV10": 1.32, "CCSD(T) on a cluster": 1.62, "HSE06-D3(BJ)": 1.39, "rev-vdW-DF2": 1.25, "RPBE": 1.52, "ωB97M-V": 1.52}, {"member": "Si₀.₅Ge₀.₅(100)-(2×1), with one H on each dimer atom; site 1; (*Ge)₂(*SiH)GeH; bond to H", "note": "Its own record lists a doubt.", "r²SCAN+rVV10": 1.15, "CCSD(T) on a cluster": 1.43, "HSE06-D3(BJ)": 1.21, "rev-vdW-DF2": 1.03, "RPBE": 1.28, "ωB97M-V": 1.29}, {"member": "Si₀.₅Ge₀.₅(100)-(2×1), with one H on each dimer atom; site 2; (*Ge)(*GeH)(*Si)SiH; bond to H", "note": "Its own record lists a doubt.", "r²SCAN+rVV10": 1.2, "CCSD(T) on a cluster": 1.47, "HSE06-D3(BJ)": 1.25, "rev-vdW-DF2": 1.13, "RPBE": 1.36, "ωB97M-V": 1.37}], "agreement": {"margin": 0.03, "all methods but CCSD(T) on a cluster and RPBE": {"on_each_member's_sign": {"agree": 4, "disagree": 0}, "on_each_pair's_order": {"agree": 5, "disagree": 0, "too_close_to_tell": 1}}, "all methods": {"on_each_member's_sign": {"agree": 4, "disagree": 0}, "on_each_pair's_order": {"agree": 5, "disagree": 0, "too_close_to_tell": 1}}, "HSE06-D3(BJ) against r²SCAN+rVV10": {"on_each_member's_sign": {"agree": 4, "disagree": 0}, "on_each_pair's_order": {"agree": 5, "disagree": 0, "too_close_to_tell": 1}, "mean_difference": 0.0575, "mean_absolute_difference_as_percent_of_the_mean_size": 4.7, "mean_absolute_difference_in_changes_between_members_as_percent_of_their_mean_size": 13.2}, "rev-vdW-DF2 against r²SCAN+rVV10": {"on_each_member's_sign": {"agree": 4, "disagree": 0}, "on_each_pair's_order": {"agree": 5, "disagree": 0, "too_close_to_tell": 1}, "mean_difference": -0.08, "mean_absolute_difference_as_percent_of_the_mean_size": 6.5, "mean_absolute_difference_in_changes_between_members_as_percent_of_their_mean_size": 34.0}, "ωB97M-V against r²SCAN+rVV10": {"on_each_member's_sign": {"agree": 4, "disagree": 0}, "on_each_pair's_order": {"agree": 5, "disagree": 0, "too_close_to_tell": 1}, "mean_difference": 0.165, "mean_absolute_difference_as_percent_of_the_mean_size": 13.5, "mean_absolute_difference_in_changes_between_members_as_percent_of_their_mean_size": 37.7}, "CCSD(T) on a cluster against r²SCAN+rVV10": {"on_each_member's_sign": {"agree": 4, "disagree": 0}, "on_each_pair's_order": {"agree": 5, "disagree": 0, "too_close_to_tell": 1}, "mean_difference": 0.278, "mean_absolute_difference_as_percent_of_the_mean_size": 22.7, "mean_absolute_difference_in_changes_between_members_as_percent_of_their_mean_size": 24.5}, "RPBE against r²SCAN+rVV10": {"on_each_member's_sign": {"agree": 4, "disagree": 0}, "on_each_pair's_order": {"agree": 5, "disagree": 0, "too_close_to_tell": 1}, "mean_difference": 0.17, "mean_absolute_difference_as_percent_of_the_mean_size": 13.9, "mean_absolute_difference_in_changes_between_members_as_percent_of_their_mean_size": 45.3}}}, {"quantity": "the largest rise on the whole way from the reactants to the products, any desorption included, in eV", "methods_and_checks": ["Plane-wave PAW DFT on slabs in the DFT code, with no zero-point terms. A learned potential proposed the structures, r²SCAN+rVV10 converged them, and any other method is a single point on those. Where 17 saddles from the same search were set against experiments, mostly for small molecules on silicon and metals, r²SCAN+rVV10's energy from the gas was off by 0.38 eV on average (70% of their mean size), and too low in 16. Against seven measured activation energies of eliminations from silanes, halodisilanes and germanes in the gas, r²SCAN+rVV10 with zero-point terms was off by 0.18 eV on average (8%), and missed our mark on the changes between like reactions (0.28 eV off, or about 100% of their mean size). On those molecules ωB97M-V (7%) and CCSD(T) (5%) met our marks. The highest step of one atom's removal didn't predict the measured activation energies of eight whole etches of Si and SiO₂, and missed our mark. Three of those, all by halogens or their atoms, had a stage for which no path to a stable product was found, and the other five were off by 0.8 eV on average (about 80%). RPBE has no dispersion term, so can put a state that dispersion binds, as it does a large adsorbed molecule, far too high. The methods' agreement is therefore also counted without it. A value “on a cluster” is a hybrid's on the slab, corrected to the named method on a cluster that is cut from it, and so isn't independent of that hybrid's."], "members": [{"member": "Si(100)-(2×1), with one H on each dimer atom; site 1; (*Si)₂(*SiH)SiH; bond to H", "note": "Its own record lists a doubt.", "r²SCAN+rVV10": 1.22, "CCSD(T) on a cluster": 1.48, "HSE06-D3(BJ)": 1.27, "rev-vdW-DF2": 1.16, "RPBE": 1.55, "ωB97M-V": 1.37}, {"member": "Si(111), with one H on each top Si atom; site 1; (*Si)₃SiH; bond to H", "r²SCAN+rVV10": 1.32, "CCSD(T) on a cluster": 1.62, "HSE06-D3(BJ)": 1.39, "rev-vdW-DF2": 1.25, "RPBE": 1.57, "ωB97M-V": 1.52}, {"member": "Si₀.₅Ge₀.₅(100)-(2×1), with one H on each dimer atom; site 1; (*Ge)₂(*SiH)GeH; bond to H", "note": "Its own record lists a doubt.", "r²SCAN+rVV10": 1.15, "CCSD(T) on a cluster": 1.43, "HSE06-D3(BJ)": 1.21, "rev-vdW-DF2": 1.03, "RPBE": 1.42, "ωB97M-V": 1.29}, {"member": "Si₀.₅Ge₀.₅(100)-(2×1), with one H on each dimer atom; site 2; (*Ge)(*GeH)(*Si)SiH; bond to H", "note": "Its own record lists a doubt.", "r²SCAN+rVV10": 1.2, "CCSD(T) on a cluster": 1.47, "HSE06-D3(BJ)": 1.25, "rev-vdW-DF2": 1.13, "RPBE": 1.51, "ωB97M-V": 1.37}], "agreement": {"margin": 0.03, "all methods but CCSD(T) on a cluster and RPBE": {"on_each_member's_sign": {"agree": 4, "disagree": 0}, "on_each_pair's_order": {"agree": 5, "disagree": 0, "too_close_to_tell": 1}}, "all methods": {"on_each_member's_sign": {"agree": 4, "disagree": 0}, "on_each_pair's_order": {"agree": 4, "disagree": 0, "too_close_to_tell": 2}}, "HSE06-D3(BJ) against r²SCAN+rVV10": {"on_each_member's_sign": {"agree": 4, "disagree": 0}, "on_each_pair's_order": {"agree": 5, "disagree": 0, "too_close_to_tell": 1}, "mean_difference": 0.0575, "mean_absolute_difference_as_percent_of_the_mean_size": 4.7, "mean_absolute_difference_in_changes_between_members_as_percent_of_their_mean_size": 13.2}, "rev-vdW-DF2 against r²SCAN+rVV10": {"on_each_member's_sign": {"agree": 4, "disagree": 0}, "on_each_pair's_order": {"agree": 5, "disagree": 0, "too_close_to_tell": 1}, "mean_difference": -0.08, "mean_absolute_difference_as_percent_of_the_mean_size": 6.5, "mean_absolute_difference_in_changes_between_members_as_percent_of_their_mean_size": 34.0}, "ωB97M-V against r²SCAN+rVV10": {"on_each_member's_sign": {"agree": 4, "disagree": 0}, "on_each_pair's_order": {"agree": 5, "disagree": 0, "too_close_to_tell": 1}, "mean_difference": 0.165, "mean_absolute_difference_as_percent_of_the_mean_size": 13.5, "mean_absolute_difference_in_changes_between_members_as_percent_of_their_mean_size": 37.7}, "CCSD(T) on a cluster against r²SCAN+rVV10": {"on_each_member's_sign": {"agree": 4, "disagree": 0}, "on_each_pair's_order": {"agree": 5, "disagree": 0, "too_close_to_tell": 1}, "mean_difference": 0.278, "mean_absolute_difference_as_percent_of_the_mean_size": 22.7, "mean_absolute_difference_in_changes_between_members_as_percent_of_their_mean_size": 24.5}, "RPBE against r²SCAN+rVV10": {"on_each_member's_sign": {"agree": 4, "disagree": 0}, "on_each_pair's_order": {"agree": 4, "disagree": 0, "too_close_to_tell": 2}, "mean_difference": 0.29, "mean_absolute_difference_as_percent_of_the_mean_size": 23.7, "mean_absolute_difference_in_changes_between_members_as_percent_of_their_mean_size": 52.8}}}, {"quantity": "the saddle's energy from the gas, in eV", "methods_and_checks": ["Plane-wave PAW DFT on slabs in the DFT code, with no zero-point terms. A learned potential proposed the structures, r²SCAN+rVV10 converged them, and any other method is a single point on those. Where 17 saddles from the same search were set against experiments, mostly for small molecules on silicon and metals, r²SCAN+rVV10's energy from the gas was off by 0.38 eV on average (70% of their mean size), and too low in 16. Against seven measured activation energies of eliminations from silanes, halodisilanes and germanes in the gas, r²SCAN+rVV10 with zero-point terms was off by 0.18 eV on average (8%), and missed our mark on the changes between like reactions (0.28 eV off, or about 100% of their mean size). On those molecules ωB97M-V (7%) and CCSD(T) (5%) met our marks. The highest step of one atom's removal didn't predict the measured activation energies of eight whole etches of Si and SiO₂, and missed our mark. Three of those, all by halogens or their atoms, had a stage for which no path to a stable product was found, and the other five were off by 0.8 eV on average (about 80%). RPBE has no dispersion term, so can put a state that dispersion binds, as it does a large adsorbed molecule, far too high. The methods' agreement is therefore also counted without it. A value “on a cluster” is a hybrid's on the slab, corrected to the named method on a cluster that is cut from it, and so isn't independent of that hybrid's."], "members": [{"member": "Si(100)-(2×1), with one H on each dimer atom; site 1; (*Si)₂(*SiH)SiH; bond to H", "note": "Its own record lists a doubt.", "r²SCAN+rVV10": 1.06, "CCSD(T) on a cluster": 1.29, "HSE06-D3(BJ)": 1.05, "rev-vdW-DF2": 0.99, "RPBE": 1.55, "ωB97M-V": 1.18}, {"member": "Si(111), with one H on each top Si atom; site 1; (*Si)₃SiH; bond to H", "r²SCAN+rVV10": 1.2, "CCSD(T) on a cluster": 1.5, "HSE06-D3(BJ)": 1.23, "rev-vdW-DF2": 1.12, "RPBE": 1.57, "ωB97M-V": 1.4}, {"member": "Si₀.₅Ge₀.₅(100)-(2×1), with one H on each dimer atom; site 1; (*Ge)₂(*SiH)GeH; bond to H", "note": "Its own record lists a doubt.", "r²SCAN+rVV10": 0.96, "CCSD(T) on a cluster": 1.22, "HSE06-D3(BJ)": 0.97, "rev-vdW-DF2": 0.85, "RPBE": 1.42, "ωB97M-V": 1.07}, {"member": "Si₀.₅Ge₀.₅(100)-(2×1), with one H on each dimer atom; site 2; (*Ge)(*GeH)(*Si)SiH; bond to H", "note": "Its own record lists a doubt.", "r²SCAN+rVV10": 1.03, "CCSD(T) on a cluster": 1.29, "HSE06-D3(BJ)": 1.03, "rev-vdW-DF2": 0.98, "RPBE": 1.51, "ωB97M-V": 1.18}], "agreement": {"margin": 0.03, "all methods but CCSD(T) on a cluster and RPBE": {"on_each_member's_sign": {"agree": 4, "disagree": 0}, "on_each_pair's_order": {"agree": 5, "disagree": 0, "too_close_to_tell": 1}}, "all methods": {"on_each_member's_sign": {"agree": 4, "disagree": 0}, "on_each_pair's_order": {"agree": 4, "disagree": 0, "too_close_to_tell": 2}}, "HSE06-D3(BJ) against r²SCAN+rVV10": {"on_each_member's_sign": {"agree": 4, "disagree": 0}, "on_each_pair's_order": {"agree": 5, "disagree": 0, "too_close_to_tell": 1}, "mean_difference": 0.0075, "mean_absolute_difference_as_percent_of_the_mean_size": 1.2, "mean_absolute_difference_in_changes_between_members_as_percent_of_their_mean_size": 17.3}, "rev-vdW-DF2 against r²SCAN+rVV10": {"on_each_member's_sign": {"agree": 4, "disagree": 0}, "on_each_pair's_order": {"agree": 5, "disagree": 0, "too_close_to_tell": 1}, "mean_difference": -0.0775, "mean_absolute_difference_as_percent_of_the_mean_size": 7.3, "mean_absolute_difference_in_changes_between_members_as_percent_of_their_mean_size": 25.3}, "ωB97M-V against r²SCAN+rVV10": {"on_each_member's_sign": {"agree": 4, "disagree": 0}, "on_each_pair's_order": {"agree": 5, "disagree": 0, "too_close_to_tell": 1}, "mean_difference": 0.145, "mean_absolute_difference_as_percent_of_the_mean_size": 13.6, "mean_absolute_difference_in_changes_between_members_as_percent_of_their_mean_size": 40.0}, "CCSD(T) on a cluster against r²SCAN+rVV10": {"on_each_member's_sign": {"agree": 4, "disagree": 0}, "on_each_pair's_order": {"agree": 5, "disagree": 0, "too_close_to_tell": 1}, "mean_difference": 0.263, "mean_absolute_difference_as_percent_of_the_mean_size": 24.7, "mean_absolute_difference_in_changes_between_members_as_percent_of_their_mean_size": 28.0}, "RPBE against r²SCAN+rVV10": {"on_each_member's_sign": {"agree": 4, "disagree": 0}, "on_each_pair's_order": {"agree": 4, "disagree": 0, "too_close_to_tell": 2}, "mean_difference": 0.45, "mean_absolute_difference_as_percent_of_the_mean_size": 42.4, "mean_absolute_difference_in_changes_between_members_as_percent_of_their_mean_size": 50.7}}}, {"quantity": "the adsorption energy, in eV", "methods_and_checks": ["Plane-wave PAW DFT on slabs in the DFT code, with no zero-point terms. A learned potential proposed the structures, r²SCAN+rVV10 converged them, and any other method is a single point on those. Where 17 saddles from the same search were set against experiments, mostly for small molecules on silicon and metals, r²SCAN+rVV10's energy from the gas was off by 0.38 eV on average (70% of their mean size), and too low in 16. Against seven measured activation energies of eliminations from silanes, halodisilanes and germanes in the gas, r²SCAN+rVV10 with zero-point terms was off by 0.18 eV on average (8%), and missed our mark on the changes between like reactions (0.28 eV off, or about 100% of their mean size). On those molecules ωB97M-V (7%) and CCSD(T) (5%) met our marks. The highest step of one atom's removal didn't predict the measured activation energies of eight whole etches of Si and SiO₂, and missed our mark. Three of those, all by halogens or their atoms, had a stage for which no path to a stable product was found, and the other five were off by 0.8 eV on average (about 80%). RPBE has no dispersion term, so can put a state that dispersion binds, as it does a large adsorbed molecule, far too high. The methods' agreement is therefore also counted without it. A value “on a cluster” is a hybrid's on the slab, corrected to the named method on a cluster that is cut from it, and so isn't independent of that hybrid's."], "members": [{"member": "Si(100)-(2×1), with one H on each dimer atom; site 1; (*Si)₂(*SiH)SiH; bond to H", "note": "Its own record lists a doubt.", "r²SCAN+rVV10": -0.17, "CCSD(T) on a cluster": -0.18, "HSE06-D3(BJ)": -0.22, "rev-vdW-DF2": -0.17, "RPBE": 0.14, "ωB97M-V": -0.19}, {"member": "Si(111), with one H on each top Si atom; site 1; (*Si)₃SiH; bond to H", "r²SCAN+rVV10": -0.12, "CCSD(T) on a cluster": -0.12, "HSE06-D3(BJ)": -0.17, "rev-vdW-DF2": -0.13, "RPBE": 0.05, "ωB97M-V": -0.12}, {"member": "Si₀.₅Ge₀.₅(100)-(2×1), with one H on each dimer atom; site 1; (*Ge)₂(*SiH)GeH; bond to H", "note": "Its own record lists a doubt.", "r²SCAN+rVV10": -0.2, "CCSD(T) on a cluster": -0.21, "HSE06-D3(BJ)": -0.25, "rev-vdW-DF2": -0.18, "RPBE": 0.14, "ωB97M-V": -0.21}, {"member": "Si₀.₅Ge₀.₅(100)-(2×1), with one H on each dimer atom; site 2; (*Ge)(*GeH)(*Si)SiH; bond to H", "note": "Its own record lists a doubt.", "r²SCAN+rVV10": -0.17, "CCSD(T) on a cluster": -0.18, "HSE06-D3(BJ)": -0.22, "rev-vdW-DF2": -0.16, "RPBE": 0.16, "ωB97M-V": -0.18}], "agreement": {"margin": 0.03, "all methods but CCSD(T) on a cluster and RPBE": {"on_each_member's_sign": {"agree": 4, "disagree": 0}, "on_each_pair's_order": {"agree": 2, "disagree": 0, "too_close_to_tell": 4}}, "all methods": {"on_each_member's_sign": {"agree": 0, "disagree": 4}, "on_each_pair's_order": {"agree": 0, "disagree": 3, "too_close_to_tell": 3}}, "HSE06-D3(BJ) against r²SCAN+rVV10": {"on_each_member's_sign": {"agree": 4, "disagree": 0}, "on_each_pair's_order": {"agree": 3, "disagree": 0, "too_close_to_tell": 3}, "mean_difference": -0.05, "mean_absolute_difference_as_percent_of_the_mean_size": 30.3, "mean_absolute_difference_in_changes_between_members_as_percent_of_their_mean_size": 0.0}, "rev-vdW-DF2 against r²SCAN+rVV10": {"on_each_member's_sign": {"agree": 4, "disagree": 0}, "on_each_pair's_order": {"agree": 2, "disagree": 0, "too_close_to_tell": 4}, "mean_difference": 0.005, "mean_absolute_difference_as_percent_of_the_mean_size": 6.1, "mean_absolute_difference_in_changes_between_members_as_percent_of_their_mean_size": 41.7}, "ωB97M-V against r²SCAN+rVV10": {"on_each_member's_sign": {"agree": 4, "disagree": 0}, "on_each_pair's_order": {"agree": 3, "disagree": 0, "too_close_to_tell": 3}, "mean_difference": -0.01, "mean_absolute_difference_as_percent_of_the_mean_size": 6.1, "mean_absolute_difference_in_changes_between_members_as_percent_of_their_mean_size": 25.0}, "CCSD(T) on a cluster against r²SCAN+rVV10": {"on_each_member's_sign": {"agree": 4, "disagree": 0}, "on_each_pair's_order": {"agree": 3, "disagree": 0, "too_close_to_tell": 3}, "mean_difference": -0.0075, "mean_absolute_difference_as_percent_of_the_mean_size": 4.5, "mean_absolute_difference_in_changes_between_members_as_percent_of_their_mean_size": 12.5}, "RPBE against r²SCAN+rVV10": {"on_each_member's_sign": {"agree": 0, "disagree": 4}, "on_each_pair's_order": {"agree": 0, "disagree": 3, "too_close_to_tell": 3}, "mean_difference": 0.288, "mean_absolute_difference_as_percent_of_the_mean_size": 174.2, "mean_absolute_difference_in_changes_between_members_as_percent_of_their_mean_size": 220.8}}}, {"quantity": "the reaction energy, in eV", "methods_and_checks": ["Plane-wave PAW DFT on slabs in the DFT code, with no zero-point terms. A learned potential proposed the structures, r²SCAN+rVV10 converged them, and any other method is a single point on those. Where 17 saddles from the same search were set against experiments, mostly for small molecules on silicon and metals, r²SCAN+rVV10's energy from the gas was off by 0.38 eV on average (70% of their mean size), and too low in 16. Against seven measured activation energies of eliminations from silanes, halodisilanes and germanes in the gas, r²SCAN+rVV10 with zero-point terms was off by 0.18 eV on average (8%), and missed our mark on the changes between like reactions (0.28 eV off, or about 100% of their mean size). On those molecules ωB97M-V (7%) and CCSD(T) (5%) met our marks. The highest step of one atom's removal didn't predict the measured activation energies of eight whole etches of Si and SiO₂, and missed our mark. Three of those, all by halogens or their atoms, had a stage for which no path to a stable product was found, and the other five were off by 0.8 eV on average (about 80%). RPBE has no dispersion term, so can put a state that dispersion binds, as it does a large adsorbed molecule, far too high. The methods' agreement is therefore also counted without it. A value “on a cluster” is a hybrid's on the slab, corrected to the named method on a cluster that is cut from it, and so isn't independent of that hybrid's."], "members": [{"member": "Si(100)-(2×1), with one H on each dimer atom; site 1; (*Si)₂(*SiH)SiH; bond to H", "note": "Its own record lists a doubt.", "r²SCAN+rVV10": -0.85, "CCSD(T) on a cluster": -0.77, "HSE06-D3(BJ)": -0.82, "rev-vdW-DF2": -0.85, "RPBE": -0.66, "ωB97M-V": -0.8}, {"member": "Si(111), with one H on each top Si atom; site 1; (*Si)₃SiH; bond to H", "r²SCAN+rVV10": -0.88, "CCSD(T) on a cluster": -0.81, "HSE06-D3(BJ)": -0.85, "rev-vdW-DF2": -0.88, "RPBE": -0.65, "ωB97M-V": -0.84}, {"member": "Si₀.₅Ge₀.₅(100)-(2×1), with one H on each dimer atom; site 1; (*Ge)₂(*SiH)GeH; bond to H", "note": "Its own record lists a doubt.", "r²SCAN+rVV10": -0.7, "CCSD(T) on a cluster": -0.59, "HSE06-D3(BJ)": -0.67, "rev-vdW-DF2": -0.73, "RPBE": -0.56, "ωB97M-V": -0.62}, {"member": "Si₀.₅Ge₀.₅(100)-(2×1), with one H on each dimer atom; site 2; (*Ge)(*GeH)(*Si)SiH; bond to H", "note": "Its own record lists a doubt.", "r²SCAN+rVV10": -0.86, "CCSD(T) on a cluster": -0.78, "HSE06-D3(BJ)": -0.83, "rev-vdW-DF2": -0.86, "RPBE": -0.67, "ωB97M-V": -0.81}], "agreement": {"margin": 0.03, "all methods but CCSD(T) on a cluster and RPBE": {"on_each_member's_sign": {"agree": 4, "disagree": 0}, "on_each_pair's_order": {"agree": 3, "disagree": 0, "too_close_to_tell": 3}}, "all methods": {"on_each_member's_sign": {"agree": 4, "disagree": 0}, "on_each_pair's_order": {"agree": 3, "disagree": 0, "too_close_to_tell": 3}}, "HSE06-D3(BJ) against r²SCAN+rVV10": {"on_each_member's_sign": {"agree": 4, "disagree": 0}, "on_each_pair's_order": {"agree": 3, "disagree": 0, "too_close_to_tell": 3}, "mean_difference": 0.03, "mean_absolute_difference_as_percent_of_the_mean_size": 3.6, "mean_absolute_difference_in_changes_between_members_as_percent_of_their_mean_size": 0.0}, "rev-vdW-DF2 against r²SCAN+rVV10": {"on_each_member's_sign": {"agree": 4, "disagree": 0}, "on_each_pair's_order": {"agree": 3, "disagree": 0, "too_close_to_tell": 3}, "mean_difference": -0.0075, "mean_absolute_difference_as_percent_of_the_mean_size": 0.9, "mean_absolute_difference_in_changes_between_members_as_percent_of_their_mean_size": 16.4}, "ωB97M-V against r²SCAN+rVV10": {"on_each_member's_sign": {"agree": 4, "disagree": 0}, "on_each_pair's_order": {"agree": 3, "disagree": 0, "too_close_to_tell": 3}, "mean_difference": 0.055, "mean_absolute_difference_as_percent_of_the_mean_size": 6.7, "mean_absolute_difference_in_changes_between_members_as_percent_of_their_mean_size": 21.8}, "CCSD(T) on a cluster against r²SCAN+rVV10": {"on_each_member's_sign": {"agree": 4, "disagree": 0}, "on_each_pair's_order": {"agree": 3, "disagree": 0, "too_close_to_tell": 3}, "mean_difference": 0.085, "mean_absolute_difference_as_percent_of_the_mean_size": 10.3, "mean_absolute_difference_in_changes_between_members_as_percent_of_their_mean_size": 21.8}, "RPBE against r²SCAN+rVV10": {"on_each_member's_sign": {"agree": 4, "disagree": 0}, "on_each_pair's_order": {"agree": 3, "disagree": 0, "too_close_to_tell": 3}, "mean_difference": 0.187, "mean_absolute_difference_as_percent_of_the_mean_size": 22.8, "mean_absolute_difference_in_changes_between_members_as_percent_of_their_mean_size": 49.1}}}]}